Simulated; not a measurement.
{"formula": "Cs2NaHgF6", "space_group": "Fm-3m", "property": "magnetic ground state among collinear orders", "method": {"name": "r²SCAN", "program": "dft", "known_error": "On oxides and halides that come out as metals without a U in our tests, it told rightly whether a magnet has a net moment or is an antiferromagnet in 25 of 44, and gave moments to 32 of 38 that have no magnetic order. Its competing phases and elements may have used any of our builds. Put on one zero, their energies agreed within 0.13 meV per atom in nine of ten, but about one magnetic run in fifty ended in another state."}, "notes": ["The moments are spins alone, and a site's is that within a sphere whose radius is about 0.4 of its atom's shortest bond.", "The values with spin–orbit coupling rest on a further run, with no atom moved and the spins started along c. All the others leave it out.", "Without a U, r²SCAN can turn an insulating oxide or halide with moments into a metal.", "r²SCAN can give a metal moments that are too large, or that the real one lacks, and can choose the wrong order."], "caution": "Some of these results are doubtful; see the notes after them.", "structure": {"cell": {"a": 8.973}, "sites": [["Cs", "8c", 0.25, 0.25, 0.25], ["Na", "4a", 0, 0, 0], ["Hg", "4b", 0.5, 0.5, 0.5], ["F", "24e", 0.2561, 0, 0]], "relaxed_in": "r²SCAN", "starting_structure": "a calculated one from the Alexandria database"}, "values": {"magnetic_order": "ferromagnetic", "kind_of_order_is_decided_in_this_method": true, "net_moment_μB_per_formula_unit": 1.0, "magnetisation_T": 0.065, "site_moments_μB": {"Hg": 0.29, "F": 0.12}, "spin_polarisation_at_fermi_level_percent": -100, "whole_band_gap_of_the_insulating_spin_eV": 4.76, "with_spin_orbit": {"sizes_of_spin_moments_μB": {"Hg": 0.29}, "net_spin_moment_μB_per_formula_unit": 0.97}, "without_it_on_the_same_k_points": {"sizes_of_spin_moments_μB": {"Hg": 0.29}, "net_spin_moment_μB_per_formula_unit": 1.0}, "list_of_orders": [{"order": "parallel spins", "energy_meV_per_magnetic_atom": 0}, {"order": "spins opposed in 1/4 of the Hg–Hg pairs at 6.34 Å", "energy_meV_per_magnetic_atom": 8.6}, {"order": "spins opposed in half of the Hg–Hg pairs at 6.34 Å", "energy_meV_per_magnetic_atom": 15.6}, {"order": "spins opposed in 2/3 of the Hg–Hg pairs at 6.34 Å", "energy_meV_per_magnetic_atom": 33}]}, "ground_state": {"method": "r²SCAN", "program": "dft", "energy_above_hull_meV_per_atom": 0}, "notes_on_the_results": {"notes": ["By their coarse meshes of k-points, the list's energies can be several meV off.", "The polarisation is averaged over about 0.1 eV, and is negative since it favours the minority spin.", "This is the lowest state found from nine collinear starts. The list's distances and energies, per Hg, are from rougher runs with fewer k-points, on the structure relaxed from parallel spins. With the full k-points, and relaxed only where that promised a gain, the best other state of short period (spins opposed in half of the pairs at 6.34 Å) lies 15.1 meV per Hg higher. An order that turns over less often, as with two layers up and two down, or unevenly, as with one spin in four, lies closer to parallel spins, at +8.4 meV per Hg with the full k-points, but isn't counted as the best other state. The list leaves out the state without moments, which lies at +146.", "The Hg ions lie on a symmetry axis and, by a rough count from the net moment, may have their d level partly filled. Uniform strains that split it led to no clearly lower state, but no run started from a Jahn–Teller distortion that alternates from ion to ion. So r²SCAN could have missed a gap that needs such a distortion, or an order of the orbitals or charges.", "It is a half-metal, with its gap in the majority spin."]}}